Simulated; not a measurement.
{"formula": "Sm2Co15Ga2", "space_group": "R-3m", "property": "magnetic moments under pressure", "method": {"name": "r²SCAN, from cells of slightly less and more volume with the shape and atoms relaxed, at 0 K", "program": "our DFT code", "known_error": "In our tests of r²SCAN on three strongly magnetic metals, the net moment's fall with pressure was within 12% of the measured one in two of them, but three times too small in YFe₂, and in 29 crystals whose d ln m/d ln V was 1 or more, another meta-GGA found no magnetic order in half, and typically differed by a factor of two in the rest; none of those tests used our PAW files with 4f in the core."}, "notes": ["The remaining notes are on the crystal's structure and ground state.", "Sm is calculated as trivalent, with its 4f electrons held in the core, so their moment and levels are left out. Its PAW file is pslibrary's, regenerated with an added f projector that was set by agreement with VASP.", "r²SCAN puts the magnetic metals Cr, Fe and Co too low in energy beside many of their compounds, so one that has been made can seem unstable, most of all where that element is among its competing phases.", "r²SCAN can give a metal moments that are too large, or that the real one lacks, and can choose the wrong order."], "structure": {"cell": {"a": 8.376, "c": 12.246}, "sites": [["Sm", "6c", 0, 0, 0.3516], ["Co", "9d", 0.5, 0, 0.5], ["Co", "18f", 0.2847, 0, 0], ["Co", "18h", 0.1655, 0.8345, 0.4834], ["Ga", "6c", 0, 0, 0.1051]], "relaxed_in": "r²SCAN", "starting_structure": "a calculated one from the Materials Project"}, "values": {"log_moment_slope_with_log_volume": 0.68, "hydrostatic_bulk_modulus_GPa": 157}, "ground_state": {"method": "r²SCAN", "program": "our DFT code", "energy_above_hull_meV_per_atom": 83, "magnetic_order_without_4f_moments": "ferromagnetic"}, "notes_on_the_results": {"notes": ["With 2% less and more volume (steps of 0.02 in ln V), and the shape and atoms relaxed, in the same magnetic order, the pressure changes by +3.29 and −2.98 GPa, which is a bulk modulus of 157 GPa. Each 1% of volume changes a by 0.33% and c by 0.33%.", "The integral of the spin density's size, which is 1.62 μB per atom, changes by −1.36% when squeezed and by +1.36% when stretched, so d ln m/d ln V is 0.68. The net moment changes by −0.240 and +0.256 μB per formula unit."]}, "run_times": {"this_property": ["Our DFT code, r²SCAN relaxation in a fixed cell, 5 runs (19 atoms, 400 k-points, spin-polarised): from 83 s (2 steps) to 1.9 min (4 steps) on 16 vCPUs (Intel Xeon), summing to 7.8 min."]}}